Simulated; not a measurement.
{"formula": "U2N2S", "space_group": "P-3m1", "property": "orbital make-up of the electronic states", "method": {"name": "r²SCAN, with Löwdin's projections of the states", "program": "our DFT code", "known_error": "In our tests on 61 crystals, our DFT code and VASP agreed within 0.05 eV on a centre and 1 point on a share nine times in ten, but another choice of orbitals often changes a share by 10 to 60% of itself, and typically moves a centre by 0.1 eV, or by 0.3 for an early metal's d and 0.7 for a metal's p."}, "notes": ["Our DFT code projects the states on free atoms' orbitals, made orthogonal by Löwdin's method, and our own script averages over energy, so counts and shares are approximate.", "A shell's centre is the mean energy of the middle 80% of its filled states, over all its element's atoms, and its marks are the means around their 10% and 90% points. Its count includes its share of the bonds, so a formally empty shell has one too.", "What a shell has below the lowest energy that is counted, as in the 2s bands of N, O and F, is left out, so its count can be short.", "Energies are from the Fermi level, and states are counted down to −12 eV. A shell may have gaps between its marks, so its centre is a mean and needn't be a level. Weight in a distant band can pull a mark far out, and the centre too.", "In reality the 5f states of U are much changed by spin–orbit coupling and by correlation, which are left out, so their figures are only a rough guide.", "Densities of states are of both spins, and are converged to about 5%, except beside narrow peaks and in dips. Those at the Fermi level are averaged over about 0.1 eV, so beside a steep edge they take in its tail.", "The rest of the states lies in shells that aren't named, such as most elements' outer s, or in no orbital, as between the atoms. Most metals' empty p shells aren't projected on, so their neighbours' counts and shares take in part of that weight.", "The d shell of U is wide enough to take in part of the neighbours' states, so its weight in the filled states and at the Fermi level can be too high.", "The remaining notes are on the crystal's structure and ground state.", "A partly filled 5f shell has several states in r²SCAN, and a calculation can end in one that is up to 0.1 eV per atom above the lowest, with another gap and another ranking of the magnetic orders. In our tests, r²SCAN's volumes for metals with moments on uranium ran from 4% too small to 7% too large. In our tests against measurement, r²SCAN bound U₂N₃ too strongly, by 0.12 to 0.15 eV per atom, though it had UN's formation energy right.", "DFT can miss strong correlation in the 5f bands of uranium, so the real states at the Fermi level may be quite different.", "r²SCAN can give a metal moments that are too large, or that the real one lacks, and can choose the wrong order."], "caution": "The crystal's structure or ground state is in some doubt; see the notes after the results.", "structure": {"cell": {"a": 3.812, "c": 6.742}, "sites": [["U", "2d", "1/3", "2/3", 0.2879], ["N", "2d", "1/3", "2/3", 0.6306], ["S", "1a", 0, 0, 0]], "relaxed_in": "r²SCAN", "starting_structure": "a calculated one from the Materials Project"}, "values": {"filled_shells": {"U 6d": {"electrons_per_atom": 1.8, "centre_eV": -4.25, "lower_mark_eV": -5.5, "upper_mark_eV": -1.9}, "U 5f": {"electrons_per_atom": 2.8, "centre_eV": -1.29, "lower_mark_eV": -3.9, "upper_mark_eV": -0.2}, "N 2p": {"electrons_per_atom": 3.7, "centre_eV": -3.82, "lower_mark_eV": -5.2, "upper_mark_eV": -2.5}, "S 3p": {"electrons_per_atom": 4.4, "centre_eV": -3.95, "lower_mark_eV": -5.4, "upper_mark_eV": -2.7}}, "states_at_the_fermi_level_per_eV_per_atom": 0.81, "mean_states_per_eV_per_atom_in_ranges_from_the_fermi_level": {"−1.5 to 0 eV": 0.53, "−0.3 to 0 eV": 0.84, "0 to 0.3 eV": 0.86, "0 to 1.5 eV": 1.45}, "shares_at_the_fermi_level_percent": {"U 5f": 89, "U 6d": 7, "S 3p": 2, "N 2p": 2, "the rest": 1}, "states_at_the_fermi_level_per_eV_per_atom_of_its_element": {"U 6d": 0.14, "U 5f": 1.79, "N 2p": 0.032, "S 3p": 0.07}}, "ground_state": {"method": "r²SCAN", "program": "our DFT code", "energy_above_hull_meV_per_atom": 0, "magnetic_order": "antiferromagnetic"}, "notes_on_the_results": {"notes": ["Within 1.5 eV of the Fermi level the density of states, per eV and atom and averaged over about 0.1 eV, is highest (2.73) at the upper end of that range. Unaveraged, it is under 0.002, as in a gap or a very light band, from about −1.68 to −0.88 eV.", "The remaining notes are on the crystal's structure and ground state.", "The ground state's moments on uranium are the spins alone, without the orbital moments that spin–orbit coupling brings. The real moments on uranium, and their order, may be quite different, and in many such metals they vanish."]}, "run_times": {"this_property": ["Our DFT code, r²SCAN single point with density of states (10 atoms, 363 k-points, 2,000-point k-mesh for the density of states, spin-polarised): 13 s on 16 vCPUs (AMD EPYC)."]}}